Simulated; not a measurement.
{"formula": "KNbS2", "space_group": "P6_3/mmc", "property": "point defect", "of": {"defect": "Br on S's site"}, "method": {"name": "DD-RSH-CAM supercell at one k-point, with the atoms held where r²SCAN left them after a search in PBEsol, and corrected for its size", "program": "VASP 6.6.1, with our DFT code for the band gap and the permittivities, and pydefect 0.10.1 for the correction", "known_error": "Seventeen donors' levels were 0.19 eV from measured ones on average, but the six deeper than 0.1 eV were 0.4 off and the worst 1.7."}, "notes": ["Charges from +1 to −1 were calculated, in a supercell of 72 atoms whose images lie 10.4 Å apart. There, at one mean-value k-point, away from Γ, VASP relaxed eleven defect structures with PBEsol, and then, with r²SCAN, the best at each charge that the defect held. A relaxation stops, often at its first step in the second functional, once it is predicted to gain under 4 meV more in the first or 8 meV in the second, and that gain is counted. One that runs out of steps may have up to 50 meV left. The size correction (after Kumagai and Oba) uses a static permittivity of 7.4 to 13.8 by axis.", "VASP then ran DD-RSH-CAM on three of the defect's structures and on the perfect cell, with the atoms held. Those are the states that were stable in r²SCAN or might become so, and the hybrid hasn't tested any other charge. The valence-band top is the perfect cell's highest level, moved by r²SCAN's step from its k-point to the true top, and the gap of 1.4 eV is DD-RSH-CAM's by our DFT code. DD-RSH-CAM's share of exact exchange falls from 100% at short range to 10% at long range, which is the inverse of the crystal's electronic permittivity, and is half way between at 0.4 Å. Where a band edge is made of d levels whose shell isn't full, DD-RSH-CAM's gap can be far too wide: by 1 to 3 eV in the monoxides from MnO to NiO (Liu et al., 2020, J. Phys.: Condens. Matter 32, 015502). In our tests it is 0.7 eV too wide in TiO₂, whose shell is empty, and in LiCoO₂, whose cobalt has no moment, it is 6.5 eV where HSE06 gives 4.2.", "Only the nearest neighbours are listed, so longer bonds may be left out."], "caution": "Some of these results are doubtful; see the notes after them.", "structure": {"cell": {"a": 3.463, "c": 15.542}, "sites": [["K", "2a", 0, 0, 0], ["Nb", "2b", 0, 0, 0.25], ["S", "4f", "1/3", "2/3", 0.1512]], "relaxed_in": "r²SCAN", "starting_structure": "a calculated one from the Materials Project"}, "values": {"host_band_gap_eV": 1.37, "stable_charges": [1, 0], "transition_levels": [{"charges": "+1/0", "above_valence_band_eV": 0.88, "below_conduction_band_eV": 0.48}]}, "ground_state": {"method": "r²SCAN", "program": "our DFT code", "energy_above_hull_meV_per_atom": 0, "magnetic_order": "none"}, "notes_on_the_results": {"notes": ["As the Fermi level rises through the gap, the defect's charge goes from +1 to 0. (+1/0) lies 0.88 eV above the valence-band top and 0.48 eV below the conduction-band bottom. No negative state was found to be stable in the gap (though the crossing (0/−1) lies only 0.02 eV inside the conduction band).", "Counting from the valence-band top, the study from r²SCAN's energies, in HSE06's gap of 1.3 eV, has (+1/0) at 0.85 eV. That puts (+1/0) 0.44 eV below HSE06's conduction-band bottom.", "At a charge of +1, it has 3 Nb at 2.67 Å, 3 K at 3.11 Å and 1 S at 3.16 Å, where S had 3 Nb at 2.52 Å, 1 S at 3.07 Å and 3 K at 3.09 Å. At a charge of 0, with one unpaired electron and 58% of the atoms' spin on one Nb, it has 3 Nb at 2.72 to 2.96 Å, 3 K at 3.00 to 3.05 Å and 1 S at 3.28 Å, where S had 3 Nb at 2.52 Å, 1 S at 3.07 Å and 3 K at 3.09 Å, and lies 0.3 Å off the site.", "Another form of this crystal is 5 meV per atom lower, so this one may be unstable to a distortion that this supercell can't hold.", "The remaining notes are on the crystal's structure and ground state.", "At its size, the gap in r²SCAN is typically 20 to 40% too narrow, by our tests, and can be under half the real one."]}, "run_times": {"this_property": ["Our DFT code, r²SCAN DFPT permittivity and Born charges with their ground state (8 atoms, 162 k-points, further k-points of its own for the field's response): 13 s on 16 vCPUs (AMD EPYC).", "Our DFT code, RPA@r²SCAN dielectric matrix at one q-point with its ground state (8 atoms, 9 k-points, 673 empty bands, 150 eV screening cutoff): 9 s on 16 vCPUs (Intel Xeon).", "Our DFT code, DD-RSH-CAM single point (8 atoms, 128 k-points): 34 s on 16 vCPUs (Intel Xeon).", "Our DFT code, DD-RSH-CAM's screened stand-in single point with band energies (8 atoms, 128 k-points, bands at 5 k-points): 60 s on 16 vCPUs (Intel Xeon).", "Our DFT code, r²SCAN single point (8 atoms, 98 k-points): 5 s on 4 vCPUs (Intel Xeon).", "Our DFT code, HSE06 single point with band energies (8 atoms, 128 k-points, bands at 5 k-points): 59 s on 16 vCPUs (Intel Xeon).", "Our DFT code, r²SCAN single point with band energies (8 atoms, 162 k-points, bands at 4 k-points): 7 s on 4 vCPUs (Intel Xeon).", "Our DFT code, r²SCAN DFPT Γ-point phonons, permittivity and Born charges with their ground state (8 atoms, 162 k-points, further k-points of its own for the field's response): 16 s on 16 vCPUs (AMD EPYC).", "pydefect, finite-size charge corrections, 13 runs: 2 to 3 s each on 4 vCPUs, summing to 36 s.", "Its runs, timed or not, include those on the perfect crystal, and the semilocal search for the defect's structures."]}}